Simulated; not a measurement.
{"material": "amorphous SiO₂/largely crystalline HfO₂ with an oxide layer of 75% Ba and 25% Dy", "family": "dipole layers between amorphous silica and largely crystalline hafnia", "design": {"dopant": "Ba", "codopant": "Dy", "share": 25}, "added_cations_1e14_per_cm2": {"Ba": 5.44, "Dy": 1.81}, "method": "Learned potentials made this structure. NEP89 quenched the two films, and PET-MAD relaxed them, and then, with every mass set to 25 u, melted the middle of the stack at 5000 K, held it at 3200 K for 4.5 ps, cooled it to 1400 K in 9 ps and then to 100 K, and relaxed it. r²SCAN in our DFT code at 500 eV (PAW, Γ point, dipole correction) then relaxed it for up to 12 steps, towards 0.12 eV/Å. Atoms tagged 0 stayed where the potentials put them, and those tagged 2 moved as one body. The undoped stacks' and crystalline oxides' values were calculated beforehand in our DFT code, with the same PAW files. A threshold shift is the vacuum step of a blank, which is the same stack with a layer of HfO₂, less this stack's. The learned potential is poor for open 4f shells, so it melted Y in place of Dy, and only the DFT relaxation tells the two apart. There Dy is trivalent, with its 4f electrons held in the core, so their levels are left out of the gap.", "check_against_measurements": "This method missed its check: for six elements, differences between mean shifts were 0.32 V off, where 0.25 was allowed and predicting no change gives 0.44. That supports a large change's direction, and not its size. The other quantities are unchecked. No measured shift was compared for Ba. Measured with Dy alone, in other stacks: about −0.25 V from a 1 nm cap, of which an unknown share reached the interface (Van Elshocht et al., Journal of Vacuum Science and Technology B 27, 209, 2009).", "limits": "There is no silicon channel, gate metal or fixed charge, and the layer was put at the interface by hand. The potentials have no explicit long-range electrostatics. PET-MAD's energies favour large dipoles more than r²SCAN's do, so it probably exaggerates differences between layers. The slab's free faces can set its gap. The melt's height is fixed by an assumed volume for each oxide, which the added thickness mostly repeats.", "note": "This is one small glass. Its step scatters from glass to glass by 0.6 to 1.2 V, depending on the layer, so only the mean of many is a prediction. A state's shares are as our DFT code divides it among the atoms, and another division would give other shares.", "caution": "Some of these results are doubtful; see the notes after them.", "zero_of_the_shifts": "The blank only adds HfO₂ to HfO₂, which should shift nothing, yet its vacuum step lies 0.26 ± 0.05 V from that of the stack with no layer, for an unknown cause. So the zero of these shifts is unsure by about that much, and those from the blank were mostly more negative than the measured ones.", "threshold_shift_of_all_cells_V": {"mean": -1.202, "standard_error": 0.08, "cells": 128, "mean_from_the_stack_with_no_layer": -0.937}, "r2SCAN": {"vacuum_step_hafnia_less_silica_eV": -0.715, "slab_gap_eV": 3.988, "highest_filled_state_shares": {"O": 0.94, "Si": 0.01, "Hf": 0.03, "Ba": 0.01, "Dy": 0.01}, "lowest_empty_state_shares": {"O": 0.39, "Si": 0.0, "Hf": 0.61, "Ba": 0.0, "Dy": 0.0}, "threshold_shift_V": -0.561, "largest_force_left_eV_per_angstrom": 0.071, "dopants": {"Ba": {"effective_coordination_number": 5.32, "oxygen_bond_angstrom": 2.666, "share_of_its_oxygens_on_Si": 0.44, "share_of_its_oxygens_on_Hf": 0.6}, "Dy": {"effective_coordination_number": 4.78, "oxygen_bond_angstrom": 2.217, "share_of_its_oxygens_on_Si": 0.45, "share_of_its_oxygens_on_Hf": 0.55}}, "Si_O_Si_bridges": 45, "oxygens_on_one_Si": 7, "O_O_bonds": 0}, "structure_from_the_learned_potentials": {"cell_angstrom": [10.5, 10.5, 30.0], "elements": "O O O O O O Si O Si Si Si O O O O O Si Si Si O O O O O O Si Si Si O O O Si O O O O Si O O O O Si O O O O Si Si O O Si Si O O Si O O O O O Si Si Si Si O O O Si O O O Si O O Hf O O Hf Hf Hf O O O Hf O O O O Hf O O O Hf O O Hf O O O O Hf O Hf O O Hf O O O O O O Hf Hf Hf O Hf Hf O O O Hf Hf O Hf O O O Hf O Hf O O O O O O O O Hf Hf O O Hf O Ba O Ba Dy O O Ba O O Ba O Dy Ba Ba O O", "tags": "01000110010010111010110110011101111010000110111101110000110000011010101022221112112112212212212122211122122221112211111112221112121121212122221111111111111111111", "positions_angstrom": [[2.609, 7.785, 8.463], [10.349, 10.261, 13.51], [5.663, 5.964, 8.68], [4.306, 8.141, 6.514], [8.296, 1.01, 6.351], [7.148, 7.685, 12.417], [9.438, 9.76, 12.282], [8.242, 5.737, 7.675], [5.286, 4.387, 8.614], [8.745, 3.908, 11.514], [10.488, 8.053, 6.628], [6.395, 3.799, 7.604], [5.534, 4.62, 14.743], [2.153, 3.563, 5.894], [5.129, 3.825, 10.088], [1.25, 9.636, 9.76], [1.983, 4.486, 13.997], [8.825, 5.439, 6.188], [1.248, 8.028, 9.316], [3.838, 4.085, 7.952], [5.576, 2.965, 12.571], [1.81, 4.442, 10.275], [0.274, 1.742, 6.184], [5.252, 1.308, 10.512], [5.497, 10.122, 13.183], [6.728, 1.001, 6.681], [0.624, 3.317, 6.429], [4.504, 6.942, 12.278], [7.84, 7.062, 9.872], [9.783, 0.247, 11.002], [6.477, 1.127, 8.309], [5.88, 0.159, 9.476], [1.293, 3.073, 14.405], [6.714, 9.783, 10.524], [7.472, 3.066, 10.832], [6.797, 8.0, 7.699], [0.737, 3.436, 9.593], [1.538, 8.068, 6.111], [9.853, 0.628, 8.379], [2.889, 5.972, 6.439], [6.051, 10.086, 6.258], [1.814, 5.744, 11.277], [1.122, 1.833, 9.86], [4.785, 4.361, 5.535], [2.366, 5.352, 15.288], [8.966, 3.357, 12.973], [4.964, 4.352, 13.27], [0.222, 0.456, 9.73], [9.567, 6.902, 5.89], [9.838, 3.732, 10.329], [6.422, 9.21, 12.127], [8.296, 7.12, 11.416], [9.976, 4.324, 5.859], [4.895, 9.647, 8.579], [7.15, 6.618, 8.492], [6.222, 2.207, 5.698], [3.258, 6.423, 11.366], [1.019, 6.97, 10.508], [7.487, 4.775, 5.425], [0.604, 3.731, 7.983], [3.409, 4.463, 6.418], [5.507, 8.925, 7.261], [6.265, 3.812, 5.984], [5.896, 2.761, 10.992], [3.242, 0.71, 16.789], [0.049, 7.833, 8.28], [8.582, 5.556, 11.786], [2.859, 7.511, 6.879], [4.096, 7.338, 13.76], [9.984, 9.557, 6.28], [7.889, 9.995, 12.669], [9.77, 0.587, 6.772], [8.846, 3.462, 22.56], [1.853, 8.713, 22.567], [7.096, 10.127, 23.046], [3.596, 1.067, 24.575], [1.982, 1.686, 19.63], [3.483, 0.422, 18.741], [1.776, 3.533, 20.358], [5.348, 2.214, 24.148], [2.132, 4.681, 18.803], [5.417, 4.508, 18.783], [3.602, 8.758, 24.526], [0.291, 0.592, 18.867], [3.321, 7.389, 20.412], [1.85, 5.991, 22.758], [7.099, 6.318, 24.57], [0.081, 4.44, 20.95], [7.098, 4.877, 23.044], [1.849, 3.463, 22.563], [8.513, 4.398, 18.62], [5.351, 3.46, 22.562], [3.598, 10.126, 23.049], [8.281, 7.341, 19.131], [8.848, 8.711, 22.564], [4.515, 10.44, 15.142], [0.1, 6.317, 24.572], [5.347, 0.74, 22.76], [7.099, 1.068, 24.57], [7.079, 9.517, 20.855], [9.666, 3.246, 17.273], [6.815, 6.237, 16.689], [8.847, 2.214, 24.146], [3.6, 3.509, 24.52], [5.656, 6.937, 19.6], [1.85, 7.462, 24.15], [1.849, 0.741, 22.759], [0.098, 1.069, 24.573], [3.6, 6.316, 24.571], [4.669, 1.989, 19.157], [9.152, 9.991, 18.747], [3.639, 4.372, 20.895], [0.098, 10.128, 23.048], [3.599, 4.877, 23.044], [7.114, 5.902, 18.554], [10.083, 4.856, 16.322], [5.562, 3.264, 20.403], [3.882, 5.852, 19.257], [7.089, 4.732, 20.907], [0.216, 7.543, 20.166], [2.809, 0.188, 14.077], [5.349, 7.463, 24.146], [1.848, 2.214, 24.148], [0.098, 8.759, 24.524], [5.243, 8.702, 20.419], [3.573, 9.97, 20.898], [7.239, 2.187, 20.268], [8.848, 0.738, 22.758], [1.758, 8.642, 20.51], [5.347, 8.711, 22.561], [8.988, 8.708, 20.299], [0.164, 10.092, 20.904], [5.349, 5.989, 22.756], [0.271, 1.409, 16.989], [7.096, 8.76, 24.52], [1.776, 9.636, 18.715], [7.098, 3.511, 24.522], [5.046, 9.697, 18.742], [0.096, 3.51, 24.519], [0.098, 4.878, 23.045], [8.849, 7.463, 24.149], [8.849, 5.99, 22.758], [9.98, 2.409, 19.293], [8.73, 3.537, 20.449], [5.282, 8.914, 15.989], [3.998, 3.364, 16.591], [9.515, 8.192, 11.722], [1.029, 6.588, 17.238], [4.857, 6.848, 15.728], [8.199, 2.604, 16.302], [3.388, 4.048, 13.236], [7.504, 1.586, 14.043], [5.448, 5.583, 12.313], [5.58, 1.463, 15.66], [3.214, 10.208, 11.746], [5.008, 8.295, 11.512], [1.077, 1.033, 14.894], [8.251, 5.288, 14.658], [6.972, 0.717, 17.964], [3.623, 6.534, 17.474], [1.213, 5.322, 12.738]]}, "structure_after_r2SCAN": {"cell_angstrom": [10.5, 10.5, 30.0], "elements": "O O O O O O Si O Si Si Si O O O O O Si Si Si O O O O O O Si Si Si O O O Si O O O O Si O O O O Si O O O O Si Si O O Si Si O O Si O O O O O Si Si Si Si O O O Si O O O Si O O Hf O O Hf Hf Hf O O O Hf O O O O Hf O O O Hf O O Hf O O O O Hf O Hf O O Hf O O O O O O Hf Hf Hf O Hf Hf O O O Hf Hf O Hf O O O Hf O Hf O O O O O O O O Hf Hf O O Hf O Ba O Ba Dy O O Ba O O Ba O Dy Ba Ba O O", "tags": "01000110010010111010110110011101111010000110111101110000110000011010101022221112112112212212212122211122122221112211111112221112121121212122221111111111111111111", "positions_angstrom": [[2.609, 7.785, 8.463], [10.344, 10.133, 13.531], [5.663, 5.964, 8.68], [4.306, 8.141, 6.514], [8.296, 1.01, 6.351], [7.255, 7.585, 12.416], [9.481, 9.704, 12.252], [8.242, 5.737, 7.675], [5.286, 4.387, 8.614], [8.771, 3.838, 11.483], [10.488, 8.053, 6.628], [6.395, 3.799, 7.604], [5.439, 4.411, 14.676], [2.153, 3.563, 5.894], [5.14, 3.766, 10.066], [1.246, 9.6, 9.735], [2.056, 4.342, 13.857], [8.825, 5.439, 6.188], [1.248, 7.994, 9.312], [3.838, 4.085, 7.952], [5.664, 2.857, 12.508], [1.873, 4.37, 10.199], [0.274, 1.742, 6.184], [5.301, 1.244, 10.498], [5.53, 9.937, 13.102], [6.728, 1.001, 6.681], [0.624, 3.317, 6.429], [4.557, 6.814, 12.164], [7.863, 7.046, 9.857], [9.847, 0.247, 11.018], [6.477, 1.127, 8.309], [5.924, 0.12, 9.459], [1.427, 2.914, 14.303], [6.77, 9.709, 10.459], [7.514, 3.053, 10.71], [6.797, 8.0, 7.699], [0.786, 3.366, 9.569], [1.538, 8.068, 6.111], [9.853, 0.628, 8.379], [2.889, 5.972, 6.439], [6.051, 10.086, 6.258], [1.9, 5.659, 11.197], [1.2, 1.77, 9.786], [4.785, 4.361, 5.535], [2.492, 5.209, 15.136], [8.857, 3.304, 12.962], [4.976, 4.208, 13.168], [0.247, 0.434, 9.714], [9.567, 6.902, 5.89], [9.918, 3.591, 10.371], [6.491, 9.079, 12.051], [8.388, 7.057, 11.378], [9.976, 4.324, 5.859], [4.895, 9.647, 8.579], [7.15, 6.618, 8.492], [6.222, 2.207, 5.698], [3.378, 6.268, 11.186], [1.088, 6.918, 10.493], [7.487, 4.775, 5.425], [0.604, 3.731, 7.983], [3.409, 4.463, 6.418], [5.507, 8.925, 7.261], [6.265, 3.812, 5.984], [5.959, 2.701, 10.924], [3.0, 0.453, 16.527], [0.049, 7.833, 8.28], [8.698, 5.496, 11.7], [2.859, 7.511, 6.879], [4.019, 7.229, 13.592], [9.984, 9.557, 6.28], [7.921, 9.916, 12.596], [9.77, 0.587, 6.772], [8.628, 3.161, 22.366], [1.635, 8.412, 22.373], [6.878, 9.826, 22.852], [3.378, 0.766, 24.38], [1.852, 1.405, 19.437], [3.298, 0.134, 18.513], [1.519, 3.252, 20.153], [5.13, 1.913, 23.954], [1.902, 4.408, 18.615], [5.199, 4.238, 18.602], [3.384, 8.457, 24.332], [0.127, 0.379, 18.69], [3.086, 7.11, 20.277], [1.631, 5.69, 22.564], [6.881, 6.016, 24.376], [-0.127, 4.238, 20.781], [6.88, 4.575, 22.85], [1.631, 3.162, 22.369], [8.422, 4.267, 18.481], [5.133, 3.159, 22.367], [3.379, 9.825, 22.855], [8.02, 7.172, 18.905], [8.63, 8.41, 22.37], [4.448, 10.149, 14.95], [-0.118, 6.016, 24.378], [5.129, 0.438, 22.566], [6.88, 0.767, 24.376], [6.861, 9.272, 20.658], [9.523, 3.075, 17.14], [6.531, 6.002, 16.595], [8.629, 1.913, 23.951], [3.381, 3.208, 24.326], [5.434, 6.63, 19.518], [1.632, 7.161, 23.956], [1.63, 0.44, 22.565], [-0.12, 0.768, 24.378], [3.382, 6.014, 24.376], [4.521, 1.681, 18.912], [8.993, 9.774, 18.563], [3.414, 4.06, 20.697], [-0.12, 9.827, 22.854], [3.38, 4.575, 22.85], [6.897, 5.659, 18.441], [9.96, 4.622, 16.086], [5.36, 2.973, 20.194], [3.656, 5.582, 19.129], [6.869, 4.461, 20.705], [0.009, 7.317, 19.882], [2.801, -0.01, 13.832], [5.131, 7.162, 23.952], [1.63, 1.913, 23.954], [-0.121, 8.458, 24.329], [5.029, 8.428, 20.239], [3.358, 9.698, 20.687], [7.074, 1.961, 20.003], [8.63, 0.437, 22.564], [1.553, 8.394, 20.312], [5.128, 8.41, 22.367], [8.784, 8.481, 20.096], [-0.031, 9.832, 20.717], [5.131, 5.687, 22.561], [0.108, 1.242, 16.842], [6.878, 8.459, 24.326], [1.572, 9.391, 18.498], [6.88, 3.21, 24.328], [4.826, 9.387, 18.542], [-0.123, 3.209, 24.325], [-0.12, 4.577, 22.851], [8.631, 7.162, 23.955], [8.631, 5.689, 22.564], [9.922, 2.236, 19.187], [8.545, 3.32, 20.267], [5.062, 8.61, 15.871], [3.95, 3.059, 16.464], [9.589, 8.158, 11.641], [0.826, 6.392, 17.138], [4.558, 6.553, 15.624], [7.978, 2.425, 16.326], [3.411, 3.917, 12.995], [7.476, 1.456, 14.041], [5.532, 5.479, 12.299], [5.495, 1.145, 15.579], [3.288, 10.052, 11.563], [5.143, 8.127, 11.396], [1.169, 0.866, 14.851], [8.043, 5.279, 14.566], [6.797, 0.382, 17.811], [3.361, 6.404, 17.419], [1.286, 5.242, 12.654]]}, "notes_on_the_results": {"known_limit": "Where our DFT code holds a lanthanide's 4f shell in the core, it uses pslibrary's PAW files with an added f projector. That projector was set by agreement with VASP, so a repeat in VASP isn't wholly independent. "}, "run_times": ["melt and quench of 2 cells with the learned potential PET-MAD, 64 runs (161 atoms): 2,192 to 5,043 s each on 4 vCPUs (AMD EPYC, Intel Xeon).", "r²SCAN relaxation in our DFT code, 128 runs (161 atoms): 113 to 1,314 s each on 16 vCPUs (AMD EPYC, Intel Xeon).", "HSE06 single point in our DFT code, 4 runs (161 atoms): 537 to 1,134 s each on 16 vCPUs (AMD EPYC, Intel Xeon)."]}